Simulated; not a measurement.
{"step": "CH2CCH* → CH2C* + CH*", "face": "Ni₂Al₃(10-11)", "about": "Part of a network of reactions for the thermal atomic layer deposition of Ni2Al3 on itself. The slab was cut from the crystal at rev-vdW-DF2's lattice (a = 4.023, c = 4.895 Å), and is 8.5 Å thick, with its lowest 56% of atoms held and Al outermost. In rev-vdW-DF2 it had the lowest surface energy of 27 endings of 9 low-index faces that aren't polar, each in its smallest cell, at chemical potentials midway between those of the film's equilibria with its two neighbouring solids. In rev-vdW-DF2's tests of this slab with Cl, CO and an adatom, a finer k-mesh than the energies' moved an energy of adsorption by up to 0.01 eV (0.9%), a wider cell (where the site was the same) by 0.01 eV (0.9%), and more held layers by 0.04 eV (2.9%), where the percentages are of those energies' mean size.", "method": "Plane-wave PAW DFT in our DFT code. rev-vdW-DF2 made the structures and vibrations, from starts that learned potentials proposed, and r²SCAN+rVV10, optB88-vdW and RPBE are single points on those structures. optB88-vdW is close kin to rev-vdW-DF2, so their agreement shows little, and RPBE has no dispersion, so it binds large fragments too weakly. A star marks what is adsorbed. Each fragment is alone in its cell on a clean face, where a film that grows is crowded and rough. Energies are electronic, with no zero-point energy unless they say so. The slab is Al60Ni30, with its lowest 50 atoms held, in a cell of 1.21 nm² by 25 Å, with a dipole correction. Its k-mesh is 2×2 shifted for structures and 3×3 for energies, which are extrapolated from a Gaussian smearing of 0.2 eV. Each energy had a search for lower electronic states. rev-vdW-DF2's also tested for a magnet, and the other methods have spin only where it found one. Wavenumbers are with the slab held still, so by the reduced mass the stretch of a bond to one of its atoms is too low, by up to about half where that atom is much the lighter. Reactants and products are each at their lowest found, and apart, from runs that aren't among those timed here. Atoms count as bonded within 1.22 times the sum of their covalent radii plus 0.1 Å, and hollows of different stacking aren't told apart.", "search": "The learned potential PET-MAD began 18 scans and 40 guesses with the bonds half made, and refined the lowest, which it also tried at 24 other places. Another learned potential climbed from 32 copies of the lowest tops. DFT tried 4 of the lowest paths, and a lower one may exist. Moves between sites and conformers are taken to be faster than the step. One calculator jumped between all these structures, which is the likely cause of any warning on its trajectory's energy.", "known_errors": ["Against 15 barriers of small molecules on Ru, Rh, Ir and NiAl, derived from measurements (three are those of functionals that match molecular beams, one of them RPBE), the mean absolute error was 0.41 eV (46% of the mean size) in rev-vdW-DF2, 0.50 (55%) in r²SCAN+rVV10, 0.35 (39%) in optB88-vdW and 0.16 (18%) in RPBE. On average rev-vdW-DF2 put the 7 from the gas 0.56 eV (77%) too low, the 5 splittings on the surface 0.29 eV (31%) too low and the 3 recombinations 0.28 eV (22%) too high. In rev-vdW-DF2, 29 differences between them of over 0.2 eV (0.87 on average) were 58% off, and 86% had the right sign. So rev-vdW-DF2 missed our pass mark (0.2 eV and 25%, with differences under 50% off and 85% right in sign). RPBE met it. Trends between faces are barely tested. No measured case had a halogen, a precursor or a large ligand, or was on Mo or a silicide.", "A random 162 steps were searched again on PET-MAD alone, about three times as hard and from another seed. In rev-vdW-DF2 its top was over 0.1 eV lower (about 14% of a typical barrier) in 24, and that much higher in 11. Only 10 of the lower ones were converged saddles that lead to the products, and those were at most 0.5 eV lower.", "As a test of the program alone, VASP made r²SCAN+rVV10 single points on the same structures for 1099 steps of smaller fragments without spin. Its barriers differed from our DFT code's by a mean 0.004 eV (0.6% of their mean size), and by at most 0.03."], "outcome": "The top is a saddle that was converged on DFT's forces, with a negative curvature along its mode. DFT relaxations from its two sides gave the structures before and after it. Those could stop at 0.05 eV/Å, so either may be a shelf and no true minimum.", "top_above_the_reactants_eV": {"rev-vdW-DF2": 1.96, "r²SCAN+rVV10": 2.04, "optB88-vdW": 2.0, "RPBE": 2.02, "range": "0.08 eV, 4% of their mean size (0.08 eV without RPBE)"}, "reaction_energy_eV": {"rev-vdW-DF2": -0.76, "r²SCAN+rVV10": -0.97, "optB88-vdW": -0.8, "RPBE": -0.77, "range": "0.21 eV, 25% of their mean size (0.21 eV without RPBE)", "signs": "agree"}, "rates": {"about": "By transition-state theory, at kT/h over the highest in free energy of the top and the two sides, with no tunnelling, diffusion or count of equivalent paths. Where two fragments meet, a constant is per site, and is to be multiplied by both coverages. The adsorbate's atoms vibrate harmonically on a rigid slab, with imaginary modes and those under 50 cm⁻¹ raised to that, which understates the entropy of what is loosely bound.", "°C": [200, 300, 400], "forward": {"rev-vdW-DF2_zero_point_change_to_the_top_eV": -0.09, "rev-vdW-DF2_prefactor_over_the_top_at_300_°C_per_s": "9.0e+12", "log10_rate_constant_per_s": {"rev-vdW-DF2": [-7.0, -3.5, -1.0], "r²SCAN+rVV10": [-7.9, -4.2, -1.6], "optB88-vdW": [-7.4, -3.8, -1.3], "RPBE": [-7.7, -4.0, -1.5], "range": [0.9, 0.7, 0.6], "range_without_RPBE": [0.9, 0.7, 0.6]}}, "backward": {"rev-vdW-DF2_zero_point_change_to_the_top_eV": -0.02, "rev-vdW-DF2_prefactor_over_the_top_at_300_°C_per_s": "9.3e+12", "log10_rate_constant_per_s": {"rev-vdW-DF2": [-15.8, -10.8, -7.2], "r²SCAN+rVV10": [-18.9, -13.3, -9.4], "optB88-vdW": [-16.6, -11.4, -7.7], "RPBE": [-16.5, -11.4, -7.7], "range": [3.1, 2.5, 2.2], "range_without_RPBE": [3.1, 2.5, 2.2]}}}, "in_rev-vdW-DF2": {"apart": {"CH2CCH*": "C to 2 Al (×2); C to 1 Al", "CH*": "C to 4 Al", "CH2C*": "C to 4 Al; C to 1 Al"}, "along_the_path": {"before": {"eV_against_the_top_on_the_structures_mesh": -0.16, "parting_C1–C3_Å": 1.61, "bonded": "C to 3 Al; C to 2 Al and 1 Ni; C to 1 Al"}, "top": {"eV_against_the_top_on_the_structures_mesh": 0.0, "parting_C1–C3_Å": 2.05, "bonded": "C to 3 Al; C to 3 Al and 1 Ni; C to 1 Al"}, "after": {"eV_against_the_top_on_the_structures_mesh": -1.56, "parting_C1–C3_Å": 3.37, "bonded": "C to 4 Al; C to 3 Al; C to 1 Al"}}, "at_the_top": {"bonds_to_the_slab_Å": {"C1–Al(s)": [2.05, 2.05, 2.13], "C3–Al(s)": [1.92, 2.03, 2.43], "C3–Ni(s)": [2.18], "C4–Al(s)": [2.09]}, "own_bonds_Å": {"C1–H2": 1.1, "C3–C4": 1.49, "C4–H5": 1.1, "C4–H6": 1.11}, "bader_charge_e": -3.52, "bader_charges_e": {"C1": -1.68, "H2": 0.04, "C3": -1.3, "C4": -0.55, "H5": 0.01, "H6": -0.04}, "work_function_eV": {"clean": 3.87, "with_it": 3.86}, "d_band_centre_of_the_bonded_atoms_when_clean_eV": -2.16, "largest_move_of_a_slab_atom_Å": 0.72, "wavenumbers_cm-1": "250i 179 254 328 402 459 483 564 660 699 836 890 1019 1063 1406 2831 2957 2991", "structure_Å": "C1 0.00 0.00 0.96; H2 0.03 0.07 2.06; C3 -2.03 -0.06 0.70; C4 -3.02 -0.27 1.79; H5 -2.97 0.44 2.63; H6 -3.16 -1.30 2.18; Al(s) 1.68 -0.95 0.05; Al(s) 0.81 1.59 -0.05; Al(s) -0.89 -1.60 0.02; Ni(s) -2.71 -0.68 -1.28; Al(s) -2.10 1.63 -0.20; Al(s) -4.41 0.26 0.33"}}, "run_times": ["a search for a fragment's poses with the learned potential PET-MAD (96 atoms): 714 s on 16 vCPUs (Intel Xeon).", "a search for a step's saddles with the learned potential PET-MAD (96 atoms): 422 s on 16 vCPUs (Intel Xeon).", "rev-vdW-DF2 search for a saddle and its ends in our DFT code, with the learned potential PET-MAD choosing the steps, 2 runs (96 atoms): 683 to 714 s each on 16 vCPUs (AMD EPYC).", "rev-vdW-DF2 relaxation of a slab in our DFT code (90 atoms): 31 s on 16 vCPUs (AMD EPYC).", "rev-vdW-DF2 single point on a slab in our DFT code, with a search for lower electronic states, 3 runs (90 to 96 atoms): 43 to 650 s each on 16 vCPUs (AMD EPYC, Intel Xeon).", "r²SCAN+rVV10 single point on a slab in our DFT code, with a search for lower electronic states, 2 runs (90 to 96 atoms): 135 to 372 s each on 16 vCPUs (AMD EPYC, Intel Xeon).", "optB88-vdW single point on a slab in our DFT code, with a search for lower electronic states, 2 runs (90 to 96 atoms): 32 to 50 s each on 16 vCPUs (AMD EPYC).", "RPBE single point on a slab in our DFT code, with a search for lower electronic states, 2 runs (90 to 96 atoms): 32 to 42 s each on 16 vCPUs (AMD EPYC).", "searches for saddles and their ends with a learned potential, and not DFT (96 atoms): 38 s on one shared H100.", "rev-vdW-DF2 force constants of an adsorbate by finite differences in our DFT code (96 atoms): 634 s on 16 vCPUs (AMD EPYC)."]}